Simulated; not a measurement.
{"formula": "Ca3NiGa3Ge2", "space_group": "P-62m", "property": "relaxed structure and formation energy", "method": {"name": "r²SCAN", "program": "dft", "known_error": "On alloys and other crystals with few anions or none in our tests, it missed measured formation enthalpies by 0.05 eV per atom and volumes by 1.5% on average. Its competing phases and elements may have used any of our builds. Put on one zero, their energies agreed within 0.13 meV per atom in nine of ten, but about one magnetic run in fifty ended in another state."}, "notes": ["A learned potential took the relaxation's first steps, and DFT finished it. No distortion of lower symmetry was looked for, except any that an order of spins or orbitals brings, so the crystal may be unstable against one.", "The hull is built from a list of measured and predicted phases of these elements, in the same method. Most of those were relaxed by a learned potential and then loosely by DFT, which in a few left the potential's cell as it was.", "In our tests the cohesive energies of 22 transition metals missed by 0.4 eV per atom on average, and a compound carries its elements' errors in proportion.", "The states at the Fermi level are averaged over about 0.1 eV.", "Our list of phases has no other structure of this formula, so none was compared."], "values": {"formation_energy_eV_per_atom": -0.565, "energy_above_hull_meV_per_atom": 77, "cohesive_energy_eV_per_atom": 3.58, "band_gap_eV": 0.0, "states_at_fermi_level_per_eV_per_atom": 0.27, "unenhanced_sommerfeld_coefficient_mJ_per_K2_per_mol_of_atoms": 0.64, "density_g_per_cm3": 5.01, "volume_Å3_per_atom": 19.64, "magnetic_order": "none", "dimensions_of_bonding": 3, "is_polar": false, "nearest_neighbours_Å": {"Ni–Ga": 2.66, "Ga–Ge": 2.74, "Ca–Ni": 2.86}, "neighbours": {"Ca": "1 Ni at 2.86 Å, 4 Ge at 2.98 Å, 6 Ga (2 at 3.27 and 4 at 3.28 Å) and 4 Ca at 3.60 Å", "Ni": "6 Ga at 2.66 Å and 3 Ca at 2.86 Å", "Ga": "2 Ni at 2.66 Å, 2 Ga at 2.73 Å, 2 Ge at 2.74 Å and 6 Ca (2 at 3.27 and 4 at 3.28 Å)", "Ge": "3 Ga at 2.74 Å and 6 Ca at 2.98 Å"}, "shortest_distances_of_other_pairs_Å": {"Ge–Ge": 3.99}, "lowest_mixture_of_other_formulas": [{"formula": "Ca3Ga2Ge2", "space_group": "Immm", "share_of_atoms": 0.7, "formation_energy_eV_per_atom": -0.706, "structure_is_by_analogy": true}, {"formula": "CaNi2Ga3", "space_group": "Cmcm", "share_of_atoms": 0.133, "formation_energy_eV_per_atom": -0.514, "structure_is_from": "the Materials Project"}, {"formula": "Ni2Ga3", "space_group": "P-3m1", "share_of_atoms": 0.111, "formation_energy_eV_per_atom": -0.426, "structure_is_from": "the Materials Project"}, {"formula": "CaNi2Ge2", "space_group": "I4/mmm", "share_of_atoms": 0.056, "formation_energy_eV_per_atom": -0.557, "structure_is_from": "the Materials Project"}], "energy_above_that_mixture_meV_per_atom": 77}, "structure": {"cell": {"a": 6.909, "c": 4.276}, "sites": [["Ca", "3f", 0.414, 0, 0], ["Ni", "1a", 0, 0, 0], ["Ga", "3g", 0.7715, 0, 0.5], ["Ge", "2d", "1/3", "2/3", 0.5]], "relaxed_in": "r²SCAN", "before_relaxation": {"source": "a calculated one from the Alexandria database", "space_group": "P-62m", "cell": {"a": 6.965, "c": 4.325}, "sites": [["Ca", "3f", 0.414, 0, 0], ["Ni", "1a", 0, 0, 0], ["Ga", "3g", 0.7709, 0, 0.5], ["Ge", "2d", "1/3", "2/3", 0.5]]}}, "notes_on_the_results": {"notes": ["The formation energy is relative to fcc Ca, ferromagnetic fcc Ni, α-Ga and diamond Ge.", "No lower state came from starting with parallel or opposed spins."]}, "run_times": {"relaxation_and_ground_state": ["The learned potential PET-OMat, first guess at the structure, which DFT may not use (9 atoms): 9 s on 4 vCPUs (Intel Xeon).", "r²SCAN single point, 7 runs: from 13 s to 26 s (both of those: 9 atoms, 200 k-points, spin-polarised, light settings) on 4 vCPUs, summing to 2.1 min.", "r²SCAN single point, 2 runs (18 atoms, 144 k-points, spin-polarised, light settings): 29 to 34 s each on 16 vCPUs (Intel Xeon).", "r²SCAN relaxation (9 atoms, 243 k-points, 5 steps): 33 s on 4 vCPUs (Intel Xeon).", "r²SCAN relaxation (9 atoms, 588 k-points, 4 steps): 9 s on 16 vCPUs (AMD EPYC).", "r²SCAN single point with band energies (9 atoms, 324 k-points, bands at 130 k-points): 11 s on 16 vCPUs (AMD EPYC).", "Together these used 33 vCPU-minutes."]}}